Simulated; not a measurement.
{"formula": "Na2CoSe2", "space_group": "Ibam", "property": "Bader charges", "method": {"name": "r²SCAN, with Bader's analysis of the density", "program": "our DFT code", "known_error": "In our tests on over 100 crystals, our DFT code's and VASP's mean charges of an element differed by 0.01 e in the median, and by about 0.3 e at most, in perchlorates, where our DFT code's match a calculation with all the electrons."}, "notes": ["A Bader charge is not an oxidation state: in a salt it's usually smaller, and in an alloy it also counts how the atoms share the space.", "Our own script averages the atoms' charges, and gives any maximum of the density on a bond between two like atoms of a non-metal or metalloid to those atoms.", "The remaining notes are on the crystal's structure and ground state.", "r²SCAN can choose the wrong magnetic order, or give one to a crystal that really has none."], "caution": "The crystal's structure or ground state is in some doubt; see the notes after the results.", "values": {"mean_charges_e": {"Na": 0.85, "Co": 0.68, "Se": -1.19}, "mean_basin_volumes_Å3": {"Na": 10.1, "Co": 13.5, "Se": 40.4}}, "structure": {"cell": {"a": 6.499, "b": 11.786, "c": 5.984}, "sites": [["Na", "8j", 0.1632, 0.3591, 0], ["Co", "4a", 0, 0, 0.25], ["Se", "8j", 0.2097, 0.1127, 0]], "relaxed_in": "r²SCAN", "starting_structure": "a calculated one from the Materials Project"}, "ground_state": {"method": "r²SCAN", "program": "our DFT code", "energy_above_hull_meV_per_atom": 0, "magnetic_order": "antiferromagnetic"}, "notes_on_the_results": {"notes": ["The remaining notes are on the crystal's structure and ground state.", "Without a U, the gap in r²SCAN of a compound with moments on an open d shell can be several times too narrow."]}, "run_times": {"this_property": ["Our DFT code, r²SCAN single point with Bader charges (10 atoms, 200 k-points, spin-polarised): 1.7 min on 4 vCPUs (AMD EPYC)."]}}